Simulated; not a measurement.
{"material": "Ni₂In on GaN(0001)", "family": "contacts to nitride semiconductors", "design": {"semiconductor": "GaN", "face": "(0001)", "contact": "Ni2In"}, "name": "Ni₂In on GaN(0001)", "semiconductor": "GaN", "semiconductor_face": "(0001)", "contact": "Ni2In", "contact_structure": "relaxed from COD 7063465", "contact_space_group": "P6_3/mmc", "spin": "none, so any magnetic order is left out", "terminating_element": null, "segregated_element": null, "method": "Periodic cells of alternating semiconductor and contact, each with two interfaces and its own orientation of the contact, which takes the strain. The learned potential PET-MAD chose each cell's endings and arrangement. Our DFT code then relaxed all but the semiconductor's middle in r²SCAN (PAW, 480 eV). A barrier joins r²SCAN's Fermi level to the bulk's HSE06 band edges through the electrostatic potential in that middle, with spin–orbit coupling in the valence edge. It is the named face's, and the interface energy is the mean of that face's and the opposite one's. The interface energy is against the bulk semiconductor and a bulk supercell of the strained contact that is free to distort, at the chemical potentials given, which are in the middle of any range that is left free, and against the pure element for any added atoms. That supercell has the area in which the cell was searched, and is at least 8 Å thick. The interface energy with no reservoir has each cell at the potentials that favour it least, of those that the two crystals allow. A relaxation has settled once its forces are under 0.12 eV/Å and the next step promises under 0.03 eV, or once they are under 0.35 eV/Å and two steps have gained under 0.03 eV.", "check_against_measurements": {"summary": "This method failed its comparison with measurements on such contacts. Against published electron barriers of 13 contacts on GaN and AlN, it was 1.16 eV off (root mean square), though studies of n-type and p-type layers differ by more than that among themselves. Within one study, the difference between two contacts was 1.00 eV off, which is worse than the 0.42 eV of predicting none. AlGaN₂, BN, most compounds and interface energies are unchecked. That comparison came before the search was made to favour stoichiometric faces, and a rerun of most of its cases was still worse than predicting none. The calculated gaps of GaN and AlN are 3.15 and 5.61 eV, against a measured 3.43 (Liu et al., MRS Proceedings) and 6.02 (Physical Review B 82, 075208, 2010). So these values are this method's, and aren't known to be a real contact's.", "properties": {}}, "notes": ["with one cell, the barrier is that of the arrangement found, and another search could give a different one", "on this polar face the barrier is rough, as the potential's slope in the semiconductor's middle is followed in a straight line to the face", "every interface is clean and at 0 K; the search lets the outer 3 to 4 Å of each crystal mix, which for a reactive metal can take up most or all of the contact, as that may be only 11 Å thick", "the search is short and can miss the lowest arrangement, and the barriers have no image lowering or band bending", "the k-mesh is shifted to leave out the zone's centre, so states at a band's very edge aren't sampled; a negative barrier means that the Fermi level lies in the band, and its size is rough", "VASP supplied the band edges' small steps from the k-mesh to the true extrema, and the spin–orbit shift", "in choosing the cells, any more or less N than a stoichiometric face has was priced at whichever end of the semiconductor's range of chemical potentials favours it least", "the search could add or remove outer atoms, so the element that meets the contact needn't be the one that usually ends this face"], "electron_barrier_eV": 0.6, "hole_barrier_eV": 2.55, "hse06_band_gap_eV": 3.15, "interface_energy_J_per_m2": 1.35, "interface_energy_with_no_reservoir_J_per_m2": 1.36, "values_are": "means over the cells", "cells_without_a_result": 0, "barrier_standard_error_eV": 0.27, "barrier_standard_error_is": "from the 0.27 eV by which such a contact's cells usually scatter", "chemical_potentials_against_the_elements_eV": {"Ga": -0.65, "N": -0.65, "Ni": -0.01, "In": -0.02}, "cells": [{"contact_face": "(0001)", "contact_strains_percent": [-1.1, -1.1], "area_angstrom2": 61.6, "formula": "Ga63In24N63Ni42", "electron_barrier_eV": 0.6, "hole_barrier_eV": 2.55, "interface_energy_J_per_m2": 1.35, "rough_electron_barrier_at_the_opposite_face_eV": 1.75, "k_mesh": [4, 4, 1], "largest_force_eV_per_angstrom": 0.091, "relaxation_settled": true, "thickest_mixed_layer_angstrom": 0.0, "contact_atoms": 66, "contact_atoms_over_3.6_angstrom_from_the_semiconductors": 50, "structure_from_the_learned_potential": {"lattice_angstrom": [[-1.594, 8.284, 0.0], [-6.377, -5.523, 0.0], [-2.927, -1.563, 39.087]], "species": ["In", "In", "Ni", "Ni", "Ni", "In", "In", "Ni", "Ni", "Ni", "Ni", "In", "In", "In", "In", "Ni", "Ni", "Ni", "N", "N", "N", "N", "N", "N", "N", "Ga", "Ga", "Ga", "Ga", "Ga", "Ga", "Ga", "N", "N", "N", "N", "N", "N", "N", "Ga", "Ga", "Ga", "Ga", "Ga", "Ga", "Ga", "N", "N", "N", "N", "N", "N", "N", "Ga", "Ga", "Ga", "Ga", "Ga", "Ga", "Ga", "N", "N", "N", "N", "N", "N", "N", "Ga", "Ga", "Ga", "Ga", "Ga", "Ga", "Ga", "N", "N", "N", "N", "N", "N", "N", "Ga", "Ga", "Ga", "Ga", "Ga", "Ga", "Ga", "N", "N", "N", "N", "N", "N", "N", "Ga", "Ga", "Ga", "Ga", "Ga", "Ga", "Ga", "N", "N", "N", "N", "N", "N", "N", "Ga", "Ga", "Ga", "Ga", "Ga", "Ga", "Ga", "N", "N", "N", "N", "N", "N", "N", "Ga", "Ga", "Ga", "Ga", "Ga", "Ga", "Ga", "N", "N", "N", "N", "N", "N", "N", "Ga", "Ga", "Ga", "Ga", "Ga", "Ga", "Ga", "Ni", "Ni", "Ni", "Ni", "In", "In", "In", "Ni", "In", "Ni", "Ni", "Ni", "Ni", "Ni", "Ni", "In", "Ni", "In", "In", "In", "Ni", "Ni", "Ni", "Ni", "In", "In", "In", "In", "Ni", "Ni", "Ni", "Ni", "Ni", "Ni", "Ni", "Ni", "In", "In", "In", "In", "Ni", "Ni", "Ni", "Ni", "Ni", "Ni", "Ni", "Ni"], "cartesian_positions_angstrom": [[-4.481, 2.388, -15.582], [-0.524, 1.042, -15.487], [-1.956, 3.289, -15.509], [-4.408, -3.578, -15.444], [-5.448, -0.03, -15.871], [-1.645, 5.817, -14.892], [-3.189, -1.328, -14.775], [-6.086, -1.88, -14.456], [-3.82, 4.447, -14.236], [-6.597, 2.434, -14.229], [-2.763, 1.152, -14.162], [-1.808, 3.146, -12.858], [-5.695, 0.241, -12.89], [-4.578, -3.313, -12.832], [-0.559, -0.174, -12.692], [-4.598, 2.706, -12.698], [-3.121, -0.298, -12.399], [-3.46, 5.839, -12.487], [-4.77, 2.756, -10.778], [-1.588, 2.798, -10.701], [-6.339, 0.012, -10.733], [-3.186, -0.019, -10.579], [-4.78, -2.817, -10.689], [-0.03, 0.002, -10.596], [-3.188, 5.55, -10.659], [-3.187, 1.857, -10.091], [-6.36, 1.849, -10.093], [-6.392, -3.67, -10.05], [-1.564, 4.645, -10.091], [-4.798, -0.964, -10.061], [-4.764, 4.575, -10.057], [-1.598, -0.931, -9.944], [-3.186, 1.848, -8.117], [-6.367, 1.845, -8.119], [-6.381, -3.675, -8.095], [-1.589, 4.613, -8.121], [-4.787, -0.933, -8.099], [-4.778, 4.594, -8.099], [-1.594, -0.925, -8.022], [-1.596, 2.772, -7.473], [-6.375, 0.005, -7.473], [-4.778, 2.756, -7.465], [-6.362, -5.517, -7.457], [-4.78, -2.766, -7.461], [-3.185, 5.508, -7.448], [-3.201, 0.01, -7.46], [-4.779, -2.762, -5.508], [-6.376, 0.001, -5.516], [-3.193, 0.005, -5.504], [-4.782, 2.758, -5.511], [0.007, 0.002, -5.504], [-1.593, 2.765, -5.516], [-3.188, 5.517, -5.498], [-6.376, -3.679, -4.871], [-1.591, 4.603, -4.87], [-4.782, -0.92, -4.871], [-6.374, 1.84, -4.869], [-1.594, -0.919, -4.875], [-3.186, 1.844, -4.87], [-4.782, 4.599, -4.869], [-6.377, -3.682, -2.917], [-1.594, 4.602, -2.917], [-4.783, -0.92, -2.917], [-6.377, 1.841, -2.917], [-1.594, -0.92, -2.917], [-3.188, 1.841, -2.917], [-4.783, 4.602, -2.917], [-4.783, -2.761, -2.277], [-6.377, 0.0, -2.277], [-3.188, 0.0, -2.277], [-4.783, 2.761, -2.277], [0.0, 0.0, -2.277], [-1.594, 2.761, -2.277], [-3.188, 5.522, -2.277], [-4.783, -2.761, -0.32], [-6.377, 0.0, -0.32], [-3.188, 0.0, -0.32], [-4.783, 2.761, -0.32], [0.0, 0.0, -0.32], [-1.594, 2.761, -0.32], [-3.188, 5.522, -0.32], [-6.377, -3.682, 0.32], [-1.594, 4.602, 0.32], [-4.783, -0.92, 0.32], [-6.377, 1.841, 0.32], [-1.594, -0.92, 0.32], [-3.188, 1.841, 0.32], [-4.783, 4.602, 0.32], [-6.377, -3.682, 2.277], [-1.594, 4.602, 2.277], [-4.783, -0.92, 2.277], [-6.377, 1.841, 2.277], [-1.594, -0.92, 2.277], [-3.188, 1.841, 2.277], [-4.783, 4.602, 2.277], [-4.783, -2.761, 2.917], [-6.377, 0.0, 2.917], [-3.188, 0.0, 2.917], [-4.783, 2.761, 2.917], [0.0, 0.0, 2.917], [-1.594, 2.761, 2.917], [-3.188, 5.522, 2.917], [-4.79, -2.764, 4.88], [-6.385, -0.004, 4.882], [-3.18, -0.003, 4.876], [-4.781, 2.759, 4.88], [-0.001, 0.002, 4.882], [-1.594, 2.762, 4.877], [-3.188, 5.526, 4.879], [-6.386, -3.682, 5.512], [-1.605, 4.596, 5.51], [-4.778, -0.916, 5.488], [-6.379, 1.84, 5.496], [-1.589, -0.921, 5.513], [-3.181, 1.838, 5.498], [-4.782, 4.607, 5.49], [-4.773, -0.906, 7.444], [-4.788, 4.613, 7.451], [-3.177, 1.836, 7.46], [-6.375, 1.832, 7.462], [-1.582, -0.919, 7.492], [-1.624, 4.583, 7.489], [-6.393, -3.683, 7.493], [-6.389, -0.023, 8.042], [-4.769, 2.767, 8.041], [-4.787, -2.742, 8.048], [-7.951, 2.754, 8.106], [-3.18, 0.006, 8.097], [-3.212, 5.529, 8.111], [-1.614, 2.749, 8.137], [-4.752, 2.78, 9.97], [-6.421, -0.08, 9.992], [-4.809, -2.701, 9.993], [-3.17, 0.012, 10.055], [-3.251, 5.543, 10.11], [-7.916, 2.738, 10.114], [-1.636, 2.728, 10.181], [-4.793, -0.879, 10.686], [-6.333, -3.653, 10.66], [-6.222, 1.716, 10.622], [-1.655, 4.598, 10.71], [-3.28, 1.808, 10.795], [-4.92, 4.567, 10.718], [-1.577, -0.848, 10.794], [-3.416, 5.552, 12.284], [-7.224, 2.925, 12.265], [-5.084, 1.117, 12.84], [-4.397, -3.333, 12.988], [-3.639, -0.924, 13.274], [-4.1, 3.34, 13.499], [-1.088, 5.806, 13.294], [-1.19, -0.53, 13.407], [-0.542, 2.053, 13.495], [-6.724, 2.768, 14.533], [-2.81, 1.316, 14.537], [-5.852, -1.244, 14.615], [-3.556, 5.655, 14.734], [-4.232, 3.457, 16.306], [-3.492, -0.878, 15.887], [-5.137, 1.087, 15.716], [-1.251, 6.009, 15.874], [-4.549, -3.22, 15.685], [-1.769, 3.537, 15.618], [-1.026, -0.1, 15.95], [-5.88, -1.161, 17.128], [-2.791, 1.512, 17.161], [-6.645, 2.883, 17.205], [-3.536, 5.742, 17.172], [-3.53, -0.743, 18.456], [-6.721, -3.419, 18.435], [-4.348, 3.485, 18.925], [-7.487, 0.601, 18.438], [-5.071, 1.204, 18.314], [-2.083, 3.859, 18.061], [-4.304, -3.057, 18.212], [-1.099, -0.254, 18.491], [-5.839, -1.104, 19.722], [-2.737, 1.517, 19.654], [-6.766, 2.969, 19.72], [-3.515, 5.835, 19.807], [-5.122, 1.275, 20.997], [-1.87, 3.809, 20.676], [-4.39, -2.994, 20.996], [-1.04, -0.054, 21.064], [-3.486, -0.659, 21.044], [-6.752, -3.291, 21.949], [-4.199, 3.572, 21.756], [-7.568, 0.654, 20.99], [-5.879, -0.982, 22.294], [-2.73, 1.654, 22.24], [-6.657, 3.15, 22.391], [-3.445, 5.919, 22.31]]}, "structure_relaxed_in_r2scan": {"lattice_angstrom": [[-1.594, 8.284, 0.0], [-6.377, -5.523, 0.0], [-2.909, -1.467, 39.063]], "species": ["In", "In", "Ni", "Ni", "Ni", "In", "In", "Ni", "Ni", "Ni", "Ni", "In", "In", "In", "In", "Ni", "Ni", "Ni", "N", "N", "N", "N", "N", "N", "N", "Ga", "Ga", "Ga", "Ga", "Ga", "Ga", "Ga", "N", "N", "N", "N", "N", "N", "N", "Ga", "Ga", "Ga", "Ga", "Ga", "Ga", "Ga", "N", "N", "N", "N", "N", "N", "N", "Ga", "Ga", "Ga", "Ga", "Ga", "Ga", "Ga", "N", "N", "N", "N", "N", "N", "N", "Ga", "Ga", "Ga", "Ga", "Ga", "Ga", "Ga", "N", "N", "N", "N", "N", "N", "N", "Ga", "Ga", "Ga", "Ga", "Ga", "Ga", "Ga", "N", "N", "N", "N", "N", "N", "N", "Ga", "Ga", "Ga", "Ga", "Ga", "Ga", "Ga", "N", "N", "N", "N", "N", "N", "N", "Ga", "Ga", "Ga", "Ga", "Ga", "Ga", "Ga", "N", "N", "N", "N", "N", "N", "N", "Ga", "Ga", "Ga", "Ga", "Ga", "Ga", "Ga", "N", "N", "N", "N", "N", "N", "N", "Ga", "Ga", "Ga", "Ga", "Ga", "Ga", "Ga", "Ni", "Ni", "Ni", "Ni", "In", "In", "In", "Ni", "In", "Ni", "Ni", "Ni", "Ni", "Ni", "Ni", "In", "Ni", "In", "In", "In", "Ni", "Ni", "Ni", "Ni", "In", "In", "In", "In", "Ni", "Ni", "Ni", "Ni", "Ni", "Ni", "Ni", "Ni", "In", "In", "In", "In", "Ni", "Ni", "Ni", "Ni", "Ni", "Ni", "Ni", "Ni"], "cartesian_positions_angstrom": [[-4.481, 2.336, -15.54], [-0.526, 1.026, -15.483], [-1.963, 3.273, -15.521], [-4.398, -3.611, -15.485], [-5.428, -0.04, -15.924], [-1.61, 5.799, -14.822], [-3.247, -1.353, -14.763], [-6.102, -1.89, -14.462], [-3.82, 4.44, -14.277], [-6.606, 2.467, -14.205], [-2.732, 1.118, -14.13], [-1.814, 3.171, -12.849], [-5.684, 0.241, -12.864], [-4.593, -3.332, -12.828], [-0.577, -0.168, -12.672], [-4.6, 2.733, -12.694], [-3.13, -0.365, -12.393], [-3.453, 5.829, -12.491], [-4.77, 2.758, -10.776], [-1.595, 2.802, -10.703], [-6.343, 0.017, -10.72], [-3.19, -0.017, -10.578], [-4.784, -2.816, -10.689], [-0.038, 0.004, -10.585], [-3.19, 5.549, -10.65], [-3.192, 1.854, -10.095], [-6.364, 1.854, -10.094], [-6.397, -3.666, -10.049], [-1.569, 4.647, -10.085], [-4.803, -0.96, -10.058], [-4.766, 4.579, -10.06], [-1.607, -0.932, -9.94], [-3.187, 1.848, -8.115], [-6.368, 1.848, -8.115], [-6.383, -3.672, -8.089], [-1.591, 4.616, -8.112], [-4.787, -0.932, -8.095], [-4.778, 4.595, -8.098], [-1.596, -0.924, -8.015], [-1.598, 2.773, -7.471], [-6.375, 0.007, -7.473], [-4.779, 2.757, -7.465], [-6.364, -5.515, -7.457], [-4.782, -2.767, -7.461], [-3.186, 5.509, -7.445], [-3.202, 0.01, -7.458], [-4.78, -2.762, -5.504], [-6.377, 0.002, -5.512], [-3.193, 0.005, -5.502], [-4.782, 2.76, -5.508], [0.006, 0.003, -5.5], [-1.595, 2.764, -5.51], [-3.188, 5.517, -5.494], [-6.377, -3.679, -4.874], [-1.591, 4.602, -4.871], [-4.784, -0.919, -4.874], [-6.375, 1.841, -4.872], [-1.594, -0.918, -4.878], [-3.188, 1.844, -4.872], [-4.784, 4.6, -4.87], [-6.377, -3.682, -2.917], [-1.594, 4.602, -2.917], [-4.783, -0.92, -2.917], [-6.377, 1.841, -2.917], [-1.594, -0.92, -2.917], [-3.188, 1.841, -2.917], [-4.783, 4.602, -2.917], [-4.783, -2.761, -2.277], [-6.377, 0.0, -2.277], [-3.188, 0.0, -2.277], [-4.783, 2.761, -2.277], [0.0, 0.0, -2.277], [-1.594, 2.761, -2.277], [-3.188, 5.522, -2.277], [-4.783, -2.761, -0.32], [-6.377, 0.0, -0.32], [-3.188, 0.0, -0.32], [-4.783, 2.761, -0.32], [0.0, 0.0, -0.32], [-1.594, 2.761, -0.32], [-3.188, 5.522, -0.32], [-6.377, -3.682, 0.32], [-1.594, 4.602, 0.32], [-4.783, -0.92, 0.32], [-6.377, 1.841, 0.32], [-1.594, -0.92, 0.32], [-3.188, 1.841, 0.32], [-4.783, 4.602, 0.32], [-6.377, -3.682, 2.277], [-1.594, 4.602, 2.277], [-4.783, -0.92, 2.277], [-6.377, 1.841, 2.277], [-1.594, -0.92, 2.277], [-3.188, 1.841, 2.277], [-4.783, 4.602, 2.277], [-4.783, -2.761, 2.917], [-6.377, 0.0, 2.917], [-3.188, 0.0, 2.917], [-4.783, 2.761, 2.917], [0.0, 0.0, 2.917], [-1.594, 2.761, 2.917], [-3.188, 5.522, 2.917], [-4.794, -2.76, 4.88], [-6.389, -0.002, 4.882], [-3.183, 0.0, 4.876], [-4.784, 2.763, 4.88], [-0.006, 0.006, 4.882], [-1.596, 2.764, 4.877], [-3.191, 5.529, 4.879], [-6.389, -3.679, 5.519], [-1.61, 4.596, 5.516], [-4.781, -0.912, 5.494], [-6.385, 1.843, 5.499], [-1.593, -0.918, 5.52], [-3.184, 1.84, 5.502], [-4.787, 4.611, 5.496], [-4.776, -0.898, 7.446], [-4.796, 4.623, 7.452], [-3.183, 1.84, 7.457], [-6.384, 1.838, 7.46], [-1.587, -0.914, 7.494], [-1.632, 4.588, 7.489], [-6.4, -3.678, 7.496], [-6.395, -0.02, 8.054], [-4.775, 2.773, 8.045], [-4.795, -2.733, 8.064], [-7.958, 2.758, 8.12], [-3.184, 0.013, 8.117], [-3.218, 5.534, 8.129], [-1.625, 2.754, 8.154], [-4.765, 2.788, 9.962], [-6.426, -0.078, 9.993], [-4.83, -2.685, 10.004], [-3.174, 0.029, 10.072], [-3.265, 5.553, 10.103], [-7.927, 2.746, 10.113], [-1.653, 2.738, 10.176], [-4.797, -0.864, 10.718], [-6.361, -3.638, 10.663], [-6.22, 1.713, 10.637], [-1.666, 4.606, 10.737], [-3.302, 1.827, 10.847], [-4.941, 4.568, 10.731], [-1.587, -0.847, 10.826], [-3.404, 5.51, 12.266], [-7.256, 2.955, 12.202], [-5.059, 1.093, 12.788], [-4.317, -3.422, 13.02], [-3.648, -0.984, 13.28], [-4.024, 3.286, 13.481], [-1.077, 5.807, 13.289], [-1.201, -0.541, 13.359], [-0.476, 2.016, 13.54], [-6.725, 2.741, 14.485], [-2.785, 1.237, 14.47], [-5.849, -1.257, 14.608], [-3.551, 5.63, 14.712], [-4.218, 3.434, 16.301], [-3.515, -0.894, 15.898], [-5.121, 1.09, 15.677], [-1.221, 5.957, 15.886], [-4.519, -3.251, 15.665], [-1.783, 3.508, 15.565], [-1.025, -0.17, 15.897], [-5.881, -1.183, 17.094], [-2.765, 1.461, 17.095], [-6.667, 2.868, 17.157], [-3.525, 5.74, 17.154], [-3.536, -0.758, 18.46], [-6.723, -3.431, 18.431], [-4.334, 3.497, 18.915], [-7.479, 0.586, 18.447], [-5.063, 1.21, 18.276], [-2.07, 3.85, 18.012], [-4.313, -3.07, 18.185], [-1.101, -0.274, 18.434], [-5.835, -1.088, 19.712], [-2.729, 1.505, 19.571], [-6.763, 2.938, 19.65], [-3.495, 5.852, 19.797], [-5.089, 1.315, 20.965], [-1.88, 3.804, 20.625], [-4.375, -2.992, 20.952], [-1.037, -0.027, 21.01], [-3.494, -0.646, 21.033], [-6.721, -3.248, 21.924], [-4.187, 3.626, 21.793], [-7.548, 0.653, 21.018], [-5.846, -0.945, 22.292], [-2.707, 1.7, 22.204], [-6.662, 3.139, 22.304], [-3.451, 5.979, 22.3]]}}], "notes_on_the_results": {"notes": ["at this strain the contact's ideal crystal is unstable, and distorts in the cell as it does in the bulk; the interface energy is rough, since a thin film needn't distort just as that bulk does, and each 0.03 eV an atom between them is worth about 0.3 J/m², or 19% of the interface energy"]}, "run_times": ["structure search with the learned potential PET-MAD (192 atoms): 813 s on 16 vCPUs (Intel Xeon).", "r²SCAN relaxation in our DFT code (192 atoms): 314 s on 16 vCPUs (AMD EPYC).", "r²SCAN single point in our DFT code (192 atoms): 2,677 s on 16 vCPUs (AMD EPYC).", "relaxation of the strained bulk contact with the learned potential PET-MAD (6 atoms): 28 s on 4 vCPUs (Intel Xeon).", "relaxations of a shaken bulk supercell with the learned potential PET-MAD (48 atoms): 50 s on 16 vCPUs (AMD EPYC).", "r²SCAN relaxation of a bulk supercell of the contact in our DFT code (48 atoms): 59 s on 16 vCPUs (Intel Xeon).", "r²SCAN single point of a bulk supercell of the contact in our DFT code, 2 runs (48 atoms): 44 to 212 s each on 16 vCPUs (AMD EPYC, Intel Xeon).", "r²SCAN single points of the bulk references in our DFT code (6 atoms): 9 s on 16 vCPUs (Intel Xeon)."]}